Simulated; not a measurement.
{"formula": "Ge3N4", "space_group": "Fd-3m", "property": "Seebeck coefficient against doping and temperature", "of": {"carriers": "electrons"}, "method": {"name": "Boltzmann equation at a constant relaxation time, on r²SCAN's bands with spin–orbit coupling", "program": "The DFT code and BoltzTraP2 26.3.1"}, "notes": ["BoltzTraP2 interpolated the bands from 202 k-points that symmetry leaves distinct, and misses further points near the edges by about 2 meV.", "Each mass is that of one parabolic band with as many electrons and the same conductivity or Seebeck coefficient.", "While one sign of carrier conducts, the coefficient depends on how the relaxation time changes with energy, and not on its length. The second set of values has scattering in proportion to the density of states, which in doped crystals missed measurements by more, nearly always falling short, and sometimes had the wrong sign.", "The highest power factor is sought among the dopings of 10¹⁷ to 10²¹ per cm³ that give the coefficient the carriers' own sign, and leave the Fermi level within 0.5 eV of the gap.", "Doping only moves the Fermi level in the static crystal's bands, which is crude at 10²¹ per cm³. Phonon drag and polarons are left out, and whether the crystal can be so doped or so heated isn't calculated.", "The remaining notes are on the crystal's structure and ground state.", "The gap in r²SCAN is typically 20 to 30% too narrow, by our tests."], "caution": "Some of these results are doubtful; see the notes after them.", "values": {"net_doping_per_cm3": [1e+18, 1e+19, 1e+20, 1e+21], "seebeck_coefficient_microvolt_per_K": {"300 K": [-462, -273, -116, -29], "600 K": [-571, -374, -190, -57], "900 K": [-628, -430, -239, -83]}, "seebeck_coefficient_with_scattering_by_density_of_states_microvolt_per_K": {"300 K": [-359, -184, -78, -17], "600 K": [-493, -301, -139, -35], "900 K": [-562, -366, -186, -53]}, "conductivity_over_relaxation_time_1e18_per_ohm_m_s": {"300 K": [0.064, 0.64, 6.6, 68], "600 K": [0.066, 0.66, 6.7, 68], "900 K": [0.067, 0.67, 6.7, 67]}, "fermi_level_above_the_conduction_band_bottom_eV": {"300 K": [-0.06, 0.01, 0.1, 0.41], "600 K": [-0.19, -0.07, 0.08, 0.4], "900 K": [-0.34, -0.16, 0.04, 0.4]}, "conductivity_mass_in_electron_masses": {"300 K": [0.44, 0.44, 0.43, 0.41], "600 K": [0.43, 0.43, 0.42, 0.42], "900 K": [0.42, 0.42, 0.42, 0.42]}, "seebeck_mass_in_electron_masses": {"300 K": [0.78, 0.82, 0.93, 0.97], "600 K": [0.91, 0.92, 0.95, 0.97], "900 K": [0.94, 0.95, 0.96, 0.97]}, "highest_power_factor_over_relaxation_time_1e10_W_per_m_K2_s": {"300 K": 8.9, "600 K": 27, "900 K": 51}, "doping_at_that_power_factor_per_cm3": {"300 K": 1e+20, "600 K": 3e+20, "900 K": 5e+20}, "seebeck_coefficient_at_that_power_factor_microvolt_per_K": {"300 K": -105, "600 K": -120, "900 K": -127}, "gap_of_these_bands_eV": 2.66}, "structure": {"origin_choice": 2, "cell": {"a": 8.215}, "sites": [["Ge", "8a", 0.125, 0.125, 0.125], ["Ge", "16d", 0.5, 0.5, 0.5], ["N", "32e", 0.2581, 0.2581, 0.2581]], "relaxed_in": "r²SCAN", "starting_structure": "a calculated one from the Materials Project"}, "ground_state": {"method": "r²SCAN", "program": "dft", "energy_above_hull_meV_per_atom": 108, "magnetic_order": "none"}, "notes_on_the_results": {"notes": ["The bands have a gap of 2.66 eV, against a gap of 2.68 eV without spin–orbit coupling.", "Within 0.3 eV of their bottom, the conduction bands have minima at Γ (one valley), at Γ (one valley, shared by 2 bands, 0.04 eV higher) and at Γ (one valley, 0.11 eV higher).", "The remaining notes are on the crystal's structure and ground state.", "The crystal lies 108 meV per atom above another structure of this formula, one from the Materials Project in space group P31c."], "on_the_method": {"known_error": "In our only tests with gaps over 1 eV in r²SCAN, on three oxides and TiCoSb, whose gaps reach 2.2 eV, it fell short of all 14 measured coefficients, typically by a third."}}, "run_times": {"this_property": ["r²SCAN+SOC single point with band energies, 3 runs (14 atoms, 4×4×4 k-mesh): from 11 s (bands at 20 k-points) to 17 s (bands at 100 k-points) on 16 vCPUs (AMD EPYC), summing to 45 s.", "BoltzTraP2, band interpolation and Boltzmann transport (14 atoms, 13 bands, 202 irreducible k-points): 8 s on 4 vCPUs (Intel Xeon).", "BoltzTraP2, band interpolation and search for valleys (14 atoms, 13 bands, 202 irreducible k-points): 4 s on 4 vCPUs (Intel Xeon).", "Together these used 13 vCPU-minutes."]}}